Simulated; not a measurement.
{"material": "amorphous Ta₆₂B₂₆N₆Nb₆", "family": "amorphous metals", "design": {"base": "Ta", "second": "N", "second_percent": 6, "third": "B", "third_percent": 26, "fourth": "Nb", "fourth_percent": 6}, "nominal_atomic_percent": {"B": 26.0, "N": 6.0, "Nb": 6.0, "Ta": 62.0}, "method": "One cell of this glass, which learned potentials quenched from the melt and DFT then relaxed. One cell's values scatter about the glass's. Where there is nitrogen, springs keep its atoms from pairing while a cell is hot, so a real melt might lose that nitrogen as gas. So fast a quench leaves more disorder than a real glass has, and the composition may really crystallise or unmix. VASP then calculated the cells in r²SCAN at one k-point, without spin. A cell counts as relaxed if no force is over 0.15 eV/Å. For the moduli, our DFT code relaxed the atoms of this cell further, to a tolerance of 0.01 eV/Å, in r²SCAN at one k-point, at VASP's volume and with spin treated as in VASP. Atoms moved by up to 1.02 Å, so the moduli are of a slightly different structure from the other values'. Our DFT code then relaxed the atoms again under each of six strains, at ±1%. A cell gives no moduli if an atom then moves by over 0.15 Å. One k-point is coarse for a metal, so a finer mesh could move the moduli either way. The moduli are Voigt's averages, an upper bound. Neighbours are counted within the mean of their solid-angle shells (but within 0.4 Å of the sum of their covalent radii for a pair with N, or of B or P with B, Si, P or Ge), and their means are over the atoms. The mean bond length averages each kind of bond's median. The formation energy is from the elements' crystals and molecules, whose runs had their own cutoff and k-meshes, with no correction.", "check_against_measurements": {"summary": "Against measurements on amorphous metals, this method's mean error, and its root-mean-square error in a change, were: density 3% high and 9% (31 cases); Young's modulus 9% low and 17% (58 cases, and 2 with no value). Over amorphous materials of all sorts, they were 1% high and 2% for 50 bond lengths, and 1% high and 13% for 53 coordination numbers. No formation energy or thermal conductivity was compared. Magnetisations were compared almost only for alloys rich in Fe, Co and Ni. The spins start parallel, so a dilute alloy can keep a moment here and really be no ferromagnet, as Co₄₅Y₅₅ did, with 0.12 T. Moduli for which DFT relaxed the atoms under strain, as here, weren't compared with measurements. In those that were, a learned potential proposed how the atoms shift, which relaxes them less fully, and so gives stiffer values. So this record's method is probably further below measured moduli, on average, than that comparison shows.", "properties": {"density": {"bar": "missed, with an error in a change of 9%, against a bar of 5.5% and 80% for predicting no change", "least_change_taken_as_resolved": "10%"}, "Young's modulus": {"bar": "unchecked", "least_change_taken_as_resolved": "22%"}}}, "atoms_in_the_cell": {"B": 26, "N": 6, "Nb": 6, "Ta": 62}, "density_g_per_cm3": 14.005, "youngs_modulus_gpa": 214.802, "mean_coordination": 11.5, "mean_bond_length_angstrom": 2.749, "formation_energy_ev_per_atom": -0.297, "bulk_modulus_gpa": 215.658, "shear_modulus_gpa": 80.511, "failures": [], "structure_from_the_learned_potential": {"cubic_cell_side_angstrom": 11.313, "positions_angstrom": {"B": [[8.251, 8.859, 10.377], [6.765, 0.759, 5.323], [3.393, 1.652, 4.805], [9.033, 4.056, 5.453], [2.604, 10.261, 1.351], [6.799, 1.905, 8.566], [6.242, 8.803, 3.119], [9.053, 3.654, 7.239], [3.857, 4.359, 0.207], [11.101, 8.413, 3.98], [5.447, 0.012, 0.071], [5.639, 0.254, 2.014], [9.734, 10.287, 1.827], [1.405, 5.486, 9.019], [5.886, 5.945, 9.213], [8.147, 7.857, 0.61], [3.249, 2.86, 3.515], [5.041, 7.286, 8.51], [3.05, 0.139, 8.752], [0.434, 2.574, 8.383], [9.072, 4.359, 3.674], [0.406, 9.904, 10.395], [3.286, 8.838, 4.861], [11.063, 9.201, 2.386], [7.088, 1.278, 2.005], [2.612, 10.804, 7.309]], "N": [[0.285, 2.019, 1.805], [2.941, 3.876, 7.296], [0.163, 8.781, 7.243], [1.385, 5.182, 1.811], [8.538, 9.656, 4.893], [4.016, 8.026, 11.233]], "Nb": [[1.381, 7.771, 5.605], [6.998, 4.995, 4.372], [0.453, 5.608, 11.138], [2.024, 5.181, 3.94], [4.801, 0.646, 6.832], [5.618, 2.002, 3.785]], "Ta": [[6.715, 10.03, 6.578], [9.258, 1.756, 8.739], [9.801, 9.565, 8.643], [1.031, 1.885, 3.934], [7.472, 3.571, 2.024], [4.824, 1.356, 9.546], [4.285, 8.708, 6.806], [8.924, 8.36, 2.965], [0.596, 11.206, 1.381], [8.552, 2.141, 4.189], [7.124, 10.792, 9.312], [4.868, 2.289, 0.851], [0.352, 6.911, 2.347], [5.826, 5.906, 6.761], [2.329, 1.858, 6.982], [10.53, 4.373, 8.854], [3.024, 6.07, 7.267], [8.847, 6.513, 10.01], [2.003, 8.551, 0.106], [6.057, 7.719, 10.766], [9.748, 8.526, 6.008], [10.896, 3.946, 2.403], [0.272, 10.77, 6.633], [4.664, 9.359, 1.452], [2.174, 3.267, 1.41], [9.042, 5.959, 1.67], [1.765, 9.1, 8.658], [2.066, 8.96, 3.039], [4.792, 3.847, 8.354], [10.345, 8.441, 0.268], [8.729, 5.88, 6.887], [0.927, 4.489, 6.632], [4.346, 6.964, 4.233], [2.309, 3.426, 9.599], [7.543, 4.177, 8.893], [4.726, 4.497, 2.606], [6.453, 6.838, 2.07], [2.767, 0.403, 10.992], [7.41, 10.115, 0.899], [7.572, 10.852, 3.571], [4.103, 3.846, 5.485], [6.975, 2.932, 6.41], [9.17, 3.915, 11.192], [11.189, 6.911, 8.091], [3.257, 6.39, 1.424], [4.956, 10.381, 4.295], [3.462, 6.284, 10.013], [0.702, 0.466, 9.068], [9.667, 11.088, 10.801], [3.342, 0.619, 2.599], [7.314, 1.77, 10.918], [10.542, 10.741, 4.064], [10.631, 2.247, 6.293], [2.379, 10.873, 5.082], [0.118, 2.385, 10.956], [7.283, 7.992, 8.224], [7.02, 7.8, 5.062], [10.287, 6.119, 4.588], [6.107, 4.844, 11.255], [9.488, 1.354, 1.74], [8.828, 0.198, 6.331], [4.458, 9.633, 9.498]]}}, "structure_relaxed_by_dft": {"cubic_cell_side_angstrom": 11.291, "positions_angstrom": {"B": [[8.188, 8.792, 10.367], [6.722, 0.806, 5.375], [3.408, 1.657, 4.852], [8.812, 4.106, 5.424], [2.585, 10.356, 1.362], [7.135, 1.399, 8.285], [6.386, 8.953, 2.969], [8.962, 3.488, 7.17], [3.879, 4.321, 11.241], [11.006, 8.345, 3.999], [5.515, 0.067, 11.083], [5.614, 0.244, 2.238], [9.683, 10.256, 1.886], [1.335, 5.455, 8.904], [6.546, 5.911, 9.001], [8.018, 7.801, 0.616], [3.219, 2.892, 3.505], [5.083, 6.847, 8.543], [3.281, 0.753, 8.809], [0.411, 2.15, 8.259], [8.973, 4.404, 3.627], [0.187, 9.48, 10.207], [3.273, 8.769, 4.904], [10.996, 9.181, 2.428], [7.063, 1.256, 2.039], [2.75, 10.815, 7.649]], "N": [[0.345, 2.019, 1.819], [2.906, 3.905, 7.283], [0.064, 8.799, 7.151], [1.349, 5.153, 1.761], [8.52, 9.694, 4.9], [3.983, 8.191, 11.056]], "Nb": [[1.261, 7.801, 5.57], [6.893, 5.04, 4.31], [0.431, 5.525, 11.078], [1.955, 5.093, 3.886], [4.814, 0.636, 6.88], [5.598, 2.036, 3.844]], "Ta": [[6.766, 10.059, 6.549], [9.494, 1.508, 8.683], [9.776, 9.557, 8.623], [1.101, 1.835, 3.939], [7.469, 3.543, 1.998], [5.202, 1.78, 9.454], [4.301, 8.732, 6.885], [8.836, 8.361, 2.976], [0.601, 11.217, 1.458], [8.455, 2.184, 4.2], [7.08, 10.646, 9.347], [5.038, 2.274, 0.922], [0.336, 6.912, 2.33], [5.807, 5.937, 6.632], [2.371, 1.877, 6.999], [10.563, 4.201, 8.755], [2.953, 6.198, 7.202], [8.683, 6.399, 10.007], [1.955, 8.69, 0.039], [5.955, 7.701, 10.662], [9.648, 8.504, 6.003], [10.839, 3.906, 2.394], [0.269, 10.963, 6.834], [4.617, 9.397, 1.424], [2.214, 3.302, 1.334], [8.972, 5.945, 1.715], [1.713, 8.805, 8.41], [2.041, 9.034, 3.068], [4.659, 4.319, 8.436], [10.201, 8.345, 0.35], [8.591, 5.773, 6.997], [0.964, 4.568, 6.609], [4.214, 6.87, 4.232], [2.27, 3.273, 9.54], [7.557, 3.787, 8.931], [4.658, 4.504, 2.518], [6.325, 6.895, 2.027], [3.055, 0.667, 11.147], [7.373, 10.076, 0.93], [7.567, 10.901, 3.604], [4.048, 3.899, 5.492], [6.801, 2.985, 6.418], [9.239, 3.895, 11.16], [10.928, 6.884, 8.102], [3.248, 6.46, 1.373], [4.914, 10.349, 4.326], [3.23, 6.429, 9.946], [1.099, 0.117, 9.395], [9.7, 11.0, 10.842], [3.318, 0.635, 2.699], [7.513, 1.649, 10.977], [10.607, 10.686, 4.142], [10.606, 2.477, 6.051], [2.408, 10.827, 5.312], [0.112, 2.227, 10.917], [7.29, 8.019, 8.166], [6.905, 7.852, 5.0], [10.225, 6.035, 4.616], [6.154, 4.803, 11.17], [9.471, 1.298, 1.824], [8.836, 0.324, 6.315], [4.208, 9.97, 9.48]]}}, "run_times": ["tight r²SCAN relaxation in our DFT code, 6 runs (100 atoms): 33 to 164 s each on 16 vCPUs (AMD EPYC).", "r²SCAN relaxations in our DFT code at a strain of each sign, 26 runs (100 atoms): 80 to 212 s each on 16 vCPUs (AMD EPYC, Intel Xeon)."]}